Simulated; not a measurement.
{"material": "amorphous Zn₅₀Ge₂₆In₁₃Sn₁₁ oxide", "nominal_atomic_percent": {"Ge": 10.68, "In": 5.34, "O": 58.93, "Sn": 4.52, "Zn": 20.53}, "how_its_cells_were_made": "The learned potential PET-MAD-S 1.6 cooled 6 melts of about 100 atoms (starting temperature 3300 to 3700 K) at 72 to 82 K/ps, with its pressure corrected to DFT's, to 45% of their starting temperature, and then to 300 K in a few ps. VASP, in r²SCAN+rVV10 without spin, then relaxed each glass's atoms and volume at 0 K. Springs kept the hot anions from pairing. So fast a quench leaves more disorder than a real glass has, and the composition may really crystallise or unmix.", "cell": "Number 2 of 6. One cell's values scatter about the glass's.", "atoms_in_the_cell": {"Ge": 11, "In": 4, "O": 58, "Sn": 5, "Zn": 20}, "structure": {"method": "A learned potential's quench, last relaxed in r²SCAN+rVV10 by our DFT code.", "cubic_cell_side_angstrom": 10.644, "positions_angstrom": {"Ge": [[7.86, 2.11, 6.47], [2.88, 2.99, 8.57], [7.88, 10.36, 2.69], [3.1, 5.83, 9.69], [10.02, 10.61, 5.92], [5.59, 8.53, 0.98], [0.62, 5.28, 4.38], [4.36, 10.22, 8.5], [2.92, 8.58, 2.36], [4.11, 7.85, 4.75], [7.18, 9.12, 8.82]], "In": [[9.04, 3.0, 0.68], [3.83, 4.99, 3.51], [9.29, 6.51, 9.82], [1.39, 8.62, 10.07]], "O": [[4.2, 6.12, 5.27], [4.39, 3.01, 9.64], [10.01, 2.2, 9.58], [0.64, 7.81, 8.19], [2.06, 4.41, 9.34], [3.58, 6.41, 8.12], [2.44, 1.08, 1.92], [2.0, 4.12, 4.2], [7.78, 2.62, 4.8], [0.4, 6.0, 2.78], [0.71, 0.05, 7.08], [9.43, 9.91, 2.03], [1.99, 6.73, 0.04], [8.12, 3.98, 2.45], [2.97, 8.67, 5.84], [5.83, 7.25, 2.08], [9.94, 8.92, 5.51], [5.91, 9.62, 7.68], [3.04, 9.12, 8.75], [5.78, 8.22, 5.12], [8.37, 7.95, 8.32], [3.89, 0.6, 7.17], [5.64, 4.6, 2.36], [3.86, 9.49, 3.53], [5.06, 3.53, 4.58], [6.24, 2.13, 7.14], [8.49, 0.47, 6.7], [10.47, 1.16, 4.73], [9.72, 5.6, 7.99], [10.54, 2.3, 2.06], [1.28, 8.94, 2.02], [10.25, 4.71, 10.55], [5.06, 1.97, 1.87], [6.52, 9.94, 1.54], [6.13, 8.13, 9.96], [6.31, 5.04, 7.92], [7.58, 5.77, 0.05], [2.78, 1.49, 4.97], [4.58, 5.62, 10.56], [10.22, 4.0, 4.95], [3.85, 8.8, 0.86], [3.75, 3.52, 7.1], [8.43, 7.14, 2.86], [7.78, 1.43, 2.35], [4.91, 0.21, 10.03], [8.42, 6.57, 5.79], [3.21, 7.1, 3.27], [1.21, 2.95, 7.44], [7.83, 10.42, 9.75], [5.51, 0.94, 4.55], [7.74, 9.8, 4.29], [7.16, 2.74, 10.45], [0.86, 6.45, 5.66], [0.5, 10.43, 10.43], [8.71, 3.34, 7.36], [2.8, 4.28, 1.66], [10.08, 7.95, 0.3], [2.38, 1.49, 9.33]], "Sn": [[10.47, 3.82, 8.56], [6.41, 2.77, 3.22], [10.01, 7.33, 6.73], [4.53, 2.1, 5.9], [7.26, 5.79, 2.01]], "Zn": [[9.33, 9.76, 0.04], [0.6, 0.88, 8.83], [3.9, 0.81, 3.25], [2.38, 7.69, 7.33], [9.48, 2.67, 3.71], [1.13, 5.26, 1.12], [3.47, 1.24, 0.29], [0.59, 0.34, 1.75], [6.09, 6.13, 9.49], [4.57, 3.79, 0.81], [7.96, 5.11, 6.88], [7.64, 7.79, 4.51], [2.39, 10.5, 6.05], [4.66, 5.3, 6.89], [1.74, 2.86, 2.45], [6.17, 10.05, 5.5], [6.21, 3.22, 8.86], [10.21, 7.8, 2.31], [1.15, 2.62, 5.48], [6.46, 1.04, 0.31]]}}, "density": {"method": "The volume that VASP's r²SCAN+rVV10 gave after the learned potential's quench.", "known_error": "It was 4% from the measured density (root mean square) in 45 oxide glasses and dense films.", "g_per_cm3": 5.63}, "thermal_conductivity": {"method": "Calculated by the harmonic theory of Allen and Feldman, in r²SCAN+rVV10 without spin, by our plane-wave PAW DFT code. That relaxed the cell's atoms again at its volume, to 0.003 eV/Å, and found its force constants by perturbation theory, at 500 eV and Γ. They were interpolated to 4×4×4 wavevectors, with the long-ranged forces of the Born charges. A mode's diffusivity sums its couplings to the others by the heat flux, and we gave that sum's delta function a Gaussian's standard deviation of 0.99 meV, which is four spacings of the lower half of the modes. The modes have Bose–Einstein statistics, and the structure is frozen at every temperature. Anharmonicity, the long free paths of sound waves, any electrons' heat and a film's interfaces are left out.", "known_error": "It usually reads low, and it failed its check on films. For about 55 bulk oxide glasses at room temperature, it gave a median 0.8 of the measured value, and 0.65 to 1.1 for eight in ten. About a quarter of those were measured as diffusivities, which we multiplied by our own heat capacities. For 19 oxide and nitride films the median was 0.8 too, but that range was 0.5 to 1.6, and it predicted the changes between one laboratory's films no better than assuming none. In–Zn and In–Ga–Zn oxides read 0.45 to 0.75, and no oxide of Hf or Zr could be checked. Other temperatures are nearly unchecked, and the cold values can be much lower still, as Si₃N₄'s was at 100 K.", "at_300_k_w_per_m_k": 0.762, "along_x_y_and_z_at_300_k_w_per_m_k": [0.786, 0.781, 0.719], "by_temperature_w_per_m_k": {"100 K": 0.458, "150 K": 0.587, "200 K": 0.669, "250 K": 0.724, "300 K": 0.762, "400 K": 0.809, "500 K": 0.835, "600 K": 0.851}}, "dielectric_response": {"method": "Perturbation theory in r²SCAN+rVV10 by our DFT code, on a shifted 2×2×2 mesh, with the ions' part from the harmonic modes at Γ. One soft mode can dominate that part in a cell.", "known_error": "These weren't themselves checked against measurements. In 356 oxide cells both constants were a median 2% above those of a method in VASP, whose static constant erred by about 25% against measured oxides. That one was 1.6 to 1.8 times too high for five of nine films with much La or Zr, and only 0.4 to 0.6 of the four highest measured constants, those of Nb₂O₅, SrTa₂O₆, LaLuO₃ and a bismuth borate.", "electronic_dielectric_constant": 3.87, "static_dielectric_constant": 12.1, "mean_born_charges_e": {"Ge": 3.4, "In": 3.29, "O": -1.97, "Sn": 3.99, "Zn": 2.19}}, "run_times": ["r²SCAN+rVV10 relaxation, perturbation theory with a field and Allen–Feldman sums in our DFT code (98 atoms): 558 s on 16 vCPUs (AMD EPYC)."]}